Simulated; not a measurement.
{"formula": "ScRuSn", "space_group": "P4/nmm", "property": "Bader charges", "method": {"name": "r²SCAN, with Bader's analysis of the density", "program": "our DFT code", "known_error": "In our tests on over 100 crystals, our DFT code's and VASP's mean charges of an element differed by 0.01 e in the median, and by about 0.3 e at most, in perchlorates, where our DFT code's match a calculation with all the electrons."}, "notes": ["A Bader charge is not an oxidation state: in a salt it's usually smaller, and in an alloy it also counts how the atoms share the space.", "Our own script averages the atoms' charges, and gives any maximum of the density on a bond between two like atoms of a non-metal or metalloid to those atoms.", "Electrons between the atoms, as in an electride, count as an atom's unless the density has a maximum there.", "The values leave out spin–orbit coupling."], "caution": "The crystal's structure or ground state is in some doubt; see the notes after the results.", "structure": {"origin_choice": 2, "cell": {"a": 4.389, "c": 6.39}, "sites": [["Sc", "2c", 0.25, 0.25, 0.2645], ["Ru", "2a", 0.75, 0.25, 0], ["Sn", "2c", 0.25, 0.25, 0.7516]], "relaxed_in": "r²SCAN", "starting_structure": "a calculated one from the Open Quantum Materials Database"}, "values": {"mean_charges_e": {"Sc": 1.54, "Ru": -1.1, "Sn": -0.44}, "mean_basin_volumes_Å3": {"Sc": 12.1, "Ru": 20.5, "Sn": 28.9}}, "ground_state": {"method": "r²SCAN", "program": "our DFT code", "energy_above_hull_meV_per_atom": 59, "magnetic_order": "none"}, "notes_on_the_results": {"notes": ["The remaining notes are on the crystal's structure and ground state.", "The crystal lies 59 meV per atom above another structure of this formula, one from OQMD in space group I4/mmm."]}, "run_times": {"this_property": ["Our DFT code, r²SCAN single point with Bader charges (6 atoms, 720 k-points): 27 s on 4 vCPUs (Intel Xeon)."]}}